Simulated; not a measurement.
{"formula": "CaNb2O6", "space_group": "C2/m", "property": "refractive index and optical absorption", "method": {"name": "r²SCAN by independent particles, moved to HSE06's gap, without excitons, local fields, phonons or spin–orbit coupling", "program": "dft", "known_error": "In our tests on 54 crystals with direct gaps over 1.2 eV, it missed the refractive index measured below the gap by 3% on average, while Abbe numbers were about a quarter too high, and absorption near the edge was often only half the measured."}, "notes": ["The onsets share the error of HSE06's gap. In our tests on 35 oxides of early transition metals to which it gave over 4 eV, HSE06's gap was always wider than the measured one, mostly an edge of absorption, by 1.0 eV on average.", "Coordinates of k are in the reciprocal axes of the conventional cell.", "The remaining notes are on the crystal's structure and ground state.", "In a wide-gap oxide of Ti, V, Nb, Ta, Mo or W, the gap in r²SCAN is typically 0 to 15% below the measured edge of absorption, by our tests."], "caution": "The crystal's structure or ground state is in some doubt; see the notes after the results.", "values": {"refractive_index_at_long_wavelengths": 2.0, "electronic_permittivity": 4.0, "refractive_index_at_589_nm": 2.04, "refractive_index_at_589_nm_by_polarisation": {"along c": 1.98, "along b": 2.0, "perpendicular to the bc plane": 2.15}, "birefringence_at_long_wavelengths": 0.149, "birefringence_at_589_nm": 0.162, "abbe_number": 34, "onset_of_direct_absorption_at_1_per_μm_eV": 5.64, "onset_above_band_gap_eV": 0.37, "onset_of_direct_absorption_at_10_per_μm_eV": 5.91, "direct_absorption_at_589_nm_per_μm": 0, "efficiency_of_an_ideal_solar_cell_0.5_μm_thick_by_direct_absorption_percent": 0.0}, "measured": ["Measured on Ca(NbO3)2 (fersmite, Pbcn): refractive index 2.1 (single crystal, middle principal value).", "Measured on CaNb2O6 (Pbcn): refractive index 2.19 (along c, immersion in S-Se melts).", "Measured on CaNb2O6 (fersmite, Pbcn): refractive index 2.07 (at 589 nm, least principal value, natural mineral, about 6 wt% rare-earth oxides and 2 wt% TiO2).", "Measured on CaNb2O6 (Pbcn): refractive index 2.1 (along b, immersion in S-Se melts)."], "structure": {"cell": {"a": 9.989, "b": 3.816, "c": 7.229, "beta": 115.85}, "sites": [["Ca", "2a", 0, 0, 0], ["Nb", "4i", 0.18, 0, 0.6304], ["O", "4i", 0.0182, 0, 0.6888], ["O", "4i", 0.2993, 0, 0.432], ["O", "4i", 0.3377, 0, 0.8803]], "relaxed_in": "r²SCAN", "starting_structure": "a guess, made by putting other elements into another crystal's structure, and relaxing or resizing it with learned potentials"}, "ground_state": {"method": "r²SCAN", "program": "dft", "energy_above_hull_meV_per_atom": 16, "magnetic_order": "none"}, "notes_on_the_results": {"notes": ["Every transition is moved up by 1.09 eV, which makes the least direct gap 5.27 eV, as in HSE06. That is also its band gap.", "The transition across r²SCAN's least direct gap, at the zone-boundary point k = (1, 0, 0), is weak: its Kane energy 2|p|²/m is 0.11 eV, as a mean over polarisations. The first transition at that point whose mean Kane energy is 1 eV or more lies 0.96 eV higher.", "Direct absorption that is under 1 per μm, but can still matter in a thick piece, begins at the least direct gap of 5.27 eV.", "Some polarisation reaches 1 per μm at 5.61 eV, and at 5.72 eV all of them do, a spread of 0.12 eV. The first polarisation lies nearly perpendicular to the bc plane and the last along c, 83° apart.", "Up to 12 eV, the mean ε₂, smoothed, has peaks of 7.0 at 7.1 eV, 5.5 at 9.5 eV and 5.5 at 10.5 eV.", "The remaining notes are on the crystal's structure and ground state.", "The crystal's relaxation moved far from the starting structure.", "The crystal lies 16 meV per atom above another structure of this formula, a measured one (COD 9000191) in space group Pbcn."]}, "run_times": {"this_property": ["HSE06 single point with band energies (9 atoms, 50 k-points, bands at 9 k-points): 12 s on 16 vCPUs (AMD EPYC).", "r²SCAN single point with independent-particle optics, 2 runs (9 atoms, 120 k-points): 10 s (1 k-point for the optics, 32 empty bands) and 3.7 min (43 empty bands) on 4 vCPUs (AMD EPYC).", "Together these used 19 vCPU-minutes."]}}